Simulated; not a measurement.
{"formula": "Pb2Nb2O3(SeO3)4", "space_group": "C2/c", "property": "relaxed structure and ground state", "method": {"name": "rVV10", "program": "VASP 6.6.1", "in_general": "The crystal is relaxed with density functional theory in VASP, a plane-wave PAW code, using rVV10, a nonlocal van der Waals functional, with spin. DFT starts from a learned potential's guess (PET-MAD or PET-OMat) where that lies near the starting structure, and from the starting structure too where the guess goes far. A few collinear magnetic orders are tried wherever a moment survives, and the relaxation keeps the starting symmetry unless such an order lowers it. All this is at 0 K, for perfectly ordered crystals, without zero-point energy, spin–orbit coupling or a Hubbard U. VASP gives the energies, forces and stresses, and our own optimiser moves the atoms and the cell, with the stress corrected for the finite cutoff.", "caveats": ["Spin–orbit coupling, which is left out, may narrow this gap. In our tests on 186 insulators with lead, pooled over methods from PBE and r²SCAN to hybrids and G₀W₀, it took 0.3 eV off the gap in the median, and up to 1.4."]}, "values": {"volume_Å3_per_atom": 15.99, "density_g_per_cm3": 5.22, "formation_energy_eV_per_atom": -1.587, "band_gap_eV": 2.62, "least_direct_gap_eV": 2.64, "magnetic_order": "none"}, "structure": {"cell": {"a": 26.978, "b": 7.057, "c": 7.745, "beta": 93.94}, "sites": [["Pb", "8f", 0.2027, 0.1141, 0.3107], ["Nb", "8f", 0.0709, 0.4909, 0.2374], ["Se", "8f", 0.0786, 0.0658, 0.5137], ["Se", "8f", 0.1875, 0.391, 0.938], ["O", "4e", 0, 0.4924, 0.25], ["O", "8f", 0.0731, 0.2251, 0.6909], ["O", "8f", 0.0746, 0.2157, 0.3293], ["O", "8f", 0.0756, 0.4268, 0.0098], ["O", "8f", 0.1404, 0.0116, 0.5305], ["O", "8f", 0.1483, 0.4914, 0.2783], ["O", "8f", 0.2175, 0.2326, 0.8117], ["O", "8f", 0.233, 0.4336, 0.4542]], "relaxed_in": "rVV10", "starting_structure": "a measured one from the Crystallography Open Database", "before_relaxation": {"space_group": "C2/c", "cell": {"a": 26.493, "b": 7.001, "c": 7.686, "beta": 94.5}, "sites": [["Pb", "8f", 0.2024, 0.1119, 0.3125], ["Nb", "8f", 0.071, 0.4913, 0.2371], ["Se", "8f", 0.0787, 0.0733, 0.5139], ["Se", "8f", 0.1888, 0.391, 0.938], ["O", "4e", 0, 0.4969, 0.25], ["O", "8f", 0.074, 0.2281, 0.6875], ["O", "8f", 0.0751, 0.2215, 0.3364], ["O", "8f", 0.0747, 0.4265, 0.0152], ["O", "8f", 0.1396, 0.0171, 0.532], ["O", "8f", 0.1481, 0.4935, 0.2856], ["O", "8f", 0.2171, 0.2339, 0.8131], ["O", "8f", 0.2345, 0.4374, 0.4517]]}}, "measured": ["Measured at an unlisted temperature: a = 26.493 Å, b = 7.001 Å, c = 7.686 Å and β = 94.50° (Li et al., Inorganic Chemistry, 2010; COD 4315915). The relaxed volume is 3.5% larger. In the measured cell, the relaxed fractional coordinates put every atom within 0.07 Å of its measured place."], "notes_on_the_results": {"notes": ["Relaxed Pb₂Nb₂O₃(SeO₃)₄: space group C2/c, 46 atoms in the primitive cell, 15.99 Å³ per atom, 5.22 g/cm³", "Neighbours: Pb has 6 O at 2.45 to 2.80 Å [2 more O at 3.04 to 3.05 Å]. Nb has 6 O at 1.83 to 2.18 Å [NbO₆ octahedron, uneven bonds, angles 82 to 101°]. Se1 and Se2 have 3 O at 1.71 to 1.79 Å [SeO₃ trigonal pyramid]. O1 has 2 Nb at 1.92 Å (179° apart). O2, O3 and O6 have 1 Se at 1.77 to 1.79 Å and 1 Nb at 2.04 to 2.09 Å (Se–O–Nb 130 to 147°). O4 has 2 Nb at 1.83 and 2.18 Å (149° apart). O5, O7 and O8 have 1 Se at 1.71 to 1.74 Å and 2 Pb at 2.45 to 2.80 Å. The shortest Nb–Nb distance is 3.85 Å.", "Formation energy: −1.587 eV per atom, from fcc Pb (space group Fm-3m), bcc Nb (space group Im-3m), trigonal Se (space group P3_121) and O₂ molecules.", "Magnetism: no moments survive from a start with parallel spins.", "Band gap (rVV10): 2.62 eV, indirect, from a point near k = (0.64, 0.43, −0.12) to a point near k = (0.67, 0, −0.11). The least direct gap is 2.64 eV, at a point near k = (0.67, 0.44, 0). Spin–orbit coupling, which is left out, may narrow this gap. In our tests on 186 insulators with lead, pooled over methods from PBE and r²SCAN to hybrids and G₀W₀, it took 0.3 eV off the gap in the median, and up to 1.4. Here k is in the reciprocal axes of the conventional cell."]}, "run_times": {"this_calculation": ["The learned potential PET-MAD, first guess at the structure, which DFT may not use (46 atoms): 17 s on 4 vCPUs (AMD EPYC).", "VASP, rVV10 single point, 2 runs (46 atoms): 4.5 min (9 k-points, spin-polarised, light settings) and 9.4 min (36 k-points) on 32 vCPUs.", "The learned potential PET-OMat, finite-difference Hessian to precondition DFT's relaxation (46 atoms): 14 s on 4 vCPUs (Intel Xeon).", "VASP, rVV10 relaxation (46 atoms, 9 k-points, 4 steps): 14 min on 32 vCPUs (AMD EPYC).", "VASP, rVV10 single point with band energies (46 atoms, 15 k-points, bands at 104 k-points): 31 min on 32 vCPUs (AMD EPYC).", "Together these used 31 vCPU-hours."]}}